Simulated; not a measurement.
{"formula": "Gd2Co2Br", "space_group": "P-6m2", "property": "electric field gradients and quadrupole couplings", "method": {"name": "r²SCAN", "program": "dft", "known_error": "In our tests on 74 crystals, none a known magnet or with a U, 83 quadrupole couplings lay typically 10% from the measured ones, but small ones can be far off, and in four salts with nearly degenerate d orbitals Fe's Mössbauer splittings were mostly 1.6 to 3 times too large."}, "notes": ["The gradients are for atoms at rest. Vzz is the tensor's principal value of largest size. A coupling is the size of eQVzz/h, for the isotope's tabulated quadrupole moment Q (Stone, IAEA, INDC(NDS)-0833, 2021). A site's number counts its element's sites in the structure's order.", "Spin–orbit coupling is left out, which can move the gradients at and beside Gd. In our tests it moved some heavy elements' by next to nothing, and Bi's in Bi₂Se₃ by over half.", "The gradient at Gd is less sure than the known error says: in our tests on three metals, Gd's was 0.4 to 1.6 times the measured one.", "The gradients are those of the magnetic state, whose order, uneven filling of the orbitals or slight distortion can give a site a gradient or an asymmetry that the structure's symmetry forbids. Where it makes a site's atoms differ, the largest is given. An NQR line leaves out the hyperfine field of that order, which would split it.", "The remaining notes are on the crystal's structure and ground state.", "r²SCAN can give a metal moments that are too large, or that the real one lacks, and can choose the wrong order."], "caution": "Some of these results are doubtful; see the notes after them.", "values": {"sites": {"Gd": {"Vzz_1e21_V_per_m2": 1.71, "asymmetry": 0.0, "isotope": "155Gd", "quadrupole_coupling_size_MHz": 52.6, "highest_NQR_line_MHz": 26.3}, "Co1": {"Vzz_1e21_V_per_m2": 3.33, "asymmetry": 0.0, "isotope": "59Co", "quadrupole_coupling_size_MHz": 33.8, "highest_NQR_line_MHz": 7.25}, "Co2": {"Vzz_1e21_V_per_m2": 3.94, "asymmetry": 0.0, "isotope": "59Co", "quadrupole_coupling_size_MHz": 40.0, "highest_NQR_line_MHz": 8.57}, "Br": {"Vzz_1e21_V_per_m2": 5.45, "asymmetry": 0.0, "Vzz_axis": "along c", "isotope": "79Br", "quadrupole_coupling_size_MHz": 40.7, "highest_NQR_line_MHz": 20.4}}}, "structure": {"cell": {"a": 3.953, "c": 8.266}, "sites": [["Gd", "2g", 0, 0, 0.2195], ["Co", "1c", "1/3", "2/3", 0], ["Co", "1e", "2/3", "1/3", 0], ["Br", "1d", "1/3", "2/3", 0.5]], "relaxed_in": "r²SCAN", "starting_structure": "a calculated one, made by putting other elements into a structure from the Materials Project or the Crystallography Open Database and relaxing it with the learned potential PET-OMat"}, "ground_state": {"method": "r²SCAN", "program": "dft", "energy_above_hull_meV_per_atom": 0, "magnetic_order": "ferrimagnetic"}, "notes_on_the_results": {"notes": ["By Löwdin's projections, Br's p orbital along the axis of Vzz holds 1.76 electrons, and the two across it 1.83 each on average. These counts move charge from anions to cations, so they compare only between sites with like neighbours, and to about 0.03 electron. In our tests an imbalance of under 0.2 electron followed the gradient poorly.", "At Gd, Co1 and Co2, a coarser mesh of k-points may change the gradient by up to a quarter, or by 0.04 × 10²¹ V/m² where it is small."]}, "run_times": {"this_property": ["r²SCAN single point with electric field gradients (5 atoms, 4,410 k-points, spin-polarised): 52 s on 16 vCPUs (AMD EPYC).", "r²SCAN single point with electric field gradients (5 atoms, 2,048 k-points, spin-polarised): 2.1 min on 4 vCPUs (AMD EPYC).", "r²SCAN single point (5 atoms, 1,176 k-points, spin-polarised): 65 s on 4 vCPUs (AMD EPYC).", "Together these used 27 vCPU-minutes."]}}